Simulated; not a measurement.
{"formula": "NaAg3Cl4", "space_group": "I-42m", "property": "lattice thermal conductivity", "of": {"temperature_K": 300}, "method": {"name": "harmonic phonons by finite displacements in r²SCAN+rVV10", "program": "Our DFT code for the forces and phonopy 4.13 for the interpolation, with our own scripts for the force constants and sums", "known_error": "In our tests of r²SCAN, 11 of 136 crystals with a measured structure had an imaginary mode, and in 7 crystals whose lowest mode was at 20i to 73i cm⁻¹, VASP's lay within 9 cm⁻¹ of it."}, "notes": ["Wavevectors q are in the reciprocal axes of the conventional cell.", "The remaining notes are on the crystal's structure and ground state.", "r²SCAN+rVV10 puts Cu's and Ag's filled d levels too high, so such a compound's gap is typically 1 to 2 eV too narrow, and can close."], "caution": "The crystal's structure or ground state is in some doubt; see the notes after the results.", "structure": {"cell": {"a": 6.923, "c": 7.495}, "sites": [["Na", "2a", 0, 0, 0], ["Ag", "2b", 0, 0, 0.5], ["Ag", "4d", 0, 0.5, 0.25], ["Cl", "8i", 0.2449, 0.2449, 0.3676]], "relaxed_in": "r²SCAN+rVV10", "starting_structure": "a calculated one from the Alexandria database"}, "values": {"conductivity_W_per_m_K": null}, "ground_state": {"method": "r²SCAN+rVV10", "program": "our DFT code", "energy_above_hull_meV_per_atom": 72, "magnetic_order": "none"}, "notes_on_the_results": {"notes": ["No conductivity was calculated, since the Boltzmann equation needs every phonon to be real.", "There are imaginary modes at 4 of the 4 wavevectors that were calculated. The lowest calculated mode is 45i cm⁻¹ at the zone-boundary point q = (0, 0, 1). It has 51% of its kinetic energy on Ag, 29% on Na and 20% on Cl, and moves the atoms mostly along c. Na moves furthest. So the crystal would distort at 0 K, unless zero-point motion prevents it. Heat can make such a structure stable, which harmonic phonons can't show.", "The remaining notes are on the crystal's structure and ground state.", "The crystal's relaxation moved far from the starting structure."]}, "run_times": {"this_property": ["Our DFT code, r²SCAN+rVV10 single point (8 atoms, 6×6×6 k-mesh): 17 s on 4 vCPUs (Intel Xeon).", "Our DFT code, r²SCAN+rVV10 single point, 34 runs: from 9 s to 37 s (both of those: 8 atoms, 6×6×6 k-mesh) on 16 vCPUs (Intel Xeon), summing to 12 min.", "Our DFT code, r²SCAN DFPT permittivity and Born charges with their ground state (8 atoms, 5×5×5 k-mesh, further k-points of its own for the field's response): 20 s on 16 vCPUs (Intel Xeon).", "phonopy, phonon spectrum and thermal properties from given force constants (8 atoms): 2 s on 4 vCPUs (AMD EPYC).", "phonopy, phonon density of states from given force constants (8 atoms): 2 s on 4 vCPUs (AMD EPYC).", "Together these used 3.3 vCPU-hours."]}}